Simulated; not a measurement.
{"formula": "Sr2HfSnO6", "space_group": "P2_1/c", "property": "Bader charges", "method": {"name": "r²SCAN, with Bader's analysis of the density", "program": "our DFT code", "known_error": "In our tests on over 100 crystals, our DFT code's and VASP's mean charges of an element differed by 0.01 e in the median, and by about 0.3 e at most, in perchlorates, where our DFT code's match a calculation with all the electrons."}, "notes": ["A Bader charge is not an oxidation state: in a salt it's usually smaller, and in an alloy it also counts how the atoms share the space.", "Our own script averages the atoms' charges, and gives any maximum of the density on a bond between two like atoms of a non-metal or metalloid to those atoms.", "The values leave out spin–orbit coupling.", "The remaining notes are on the crystal's structure and ground state.", "The gap in r²SCAN is typically 20 to 30% too narrow, by our tests."], "caution": "The crystal's structure or ground state is in some doubt; see the notes after the results.", "values": {"mean_charges_e": {"Sr": 1.62, "Hf": 2.68, "Sn": 2.58, "O": -1.42}, "mean_basin_volumes_Å3": {"Sr": 16.2, "Hf": 9.7, "Sn": 9.6, "O": 13.8}}, "structure": {"cell": {"a": 5.745, "b": 5.762, "c": 9.949, "beta": 125.24}, "sites": [["Sr", "4e", 0.2556, 0.0246, 0.7504], ["Hf", "2a", 0, 0, 0], ["Sn", "2d", 0.5, 0, 0.5], ["O", "4e", 0.1854, 0.0128, 0.2508], ["O", "4e", 0.2549, 0.7189, 0.0346], ["O", "4e", 0.3156, 0.2202, 0.0341]], "relaxed_in": "r²SCAN", "starting_structure": "a calculated one from the Alexandria database"}, "ground_state": {"method": "r²SCAN", "program": "our DFT code", "energy_above_hull_meV_per_atom": 0, "magnetic_order": "none"}, "notes_on_the_results": {"notes": ["The remaining notes are on the crystal's structure and ground state.", "Learned potentials relaxed some other structures of this formula and put them higher, and DFT didn't calculate them, so one may still be lower."]}, "run_times": {"this_property": ["Our DFT code, r²SCAN single point with Bader charges (20 atoms, 150 k-points): 16 s on 16 vCPUs (AMD EPYC)."]}}